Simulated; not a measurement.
{"formula": "YCo4B4", "space_group": "P4_2/nmc", "property": "electric field gradients and quadrupole couplings", "method": {"name": "r²SCAN", "program": "dft", "known_error": "In our tests on 74 crystals, none a known magnet or with a U, 83 quadrupole couplings lay typically 10% from the measured ones, but small ones can be far off, and in four salts with nearly degenerate d orbitals Fe's Mössbauer splittings were mostly 1.6 to 3 times too large."}, "notes": ["The gradients are for atoms at rest. Vzz is the tensor's principal value of largest size. A coupling is the size of eQVzz/h, for the isotope's tabulated quadrupole moment Q (Stone, IAEA, INDC(NDS)-0833, 2021).", "The remaining notes are on the crystal's structure and ground state.", "A real form can lie above another if it is made at high pressure or temperature. DFT can also misrank two forms, as r²SCAN puts rutile above anatase, and hcp Co above bcc.", "r²SCAN puts the magnetic metals Cr, Fe and Co too low in energy beside many of their compounds, so one that has been made can seem unstable, most of all where that element is among its competing phases.", "r²SCAN can give a metal moments that are too large, or that the real one lacks, and can choose the wrong order."], "caution": "Some of these results are doubtful; see the notes after them.", "structure": {"origin_choice": 2, "cell": {"a": 4.995, "c": 6.929}, "sites": [["Y", "2a", 0.75, 0.25, 0.75], ["Co", "8g", 0.25, 0.5044, 0.6157], ["B", "8g", 0.25, 0.0743, 0.9099]], "relaxed_in": "r²SCAN", "starting_structure": "a calculated one from the Materials Project"}, "values": {"sites": {"Y": {"Vzz_1e21_V_per_m2": -4.0, "asymmetry": 0.02}, "Co": {"Vzz_1e21_V_per_m2": -2.16, "asymmetry": 0.81, "isotope": "59Co", "quadrupole_coupling_size_MHz": 22.0, "highest_NQR_line_MHz": 4.38}, "B": {"Vzz_1e21_V_per_m2": -0.59, "asymmetry": 0.31, "isotope": "11B", "quadrupole_coupling_size_MHz": 0.583, "highest_NQR_line_MHz": 0.296}}}, "ground_state": {"method": "r²SCAN", "program": "dft", "energy_above_hull_meV_per_atom": 17, "magnetic_order": "antiferromagnetic", "kind_of_order_is_decided_in_this_method": false}, "notes_on_the_results": {"notes": ["By Löwdin's projections, B's p orbital along the axis of Vzz holds 0.94 electrons, and the two across it 0.89 each on average. These counts move charge from anions to cations, so they compare only between sites with like neighbours, and to about 0.03 electron. In our tests an imbalance of under 0.2 electron followed the gradient poorly.", "At Y and Co, a coarser mesh of k-points may change the gradient by up to a quarter, or by 0.04 × 10²¹ V/m² where it is small.", "The gradients are those of the magnetic state, whose order, uneven filling of the orbitals or slight distortion can give a site a gradient or an asymmetry that the structure's symmetry forbids. Where it makes a site's atoms differ, the largest is given. Vzz runs from −0.59 to −0.45 at B and from −2.16 to −1.75 at Co. An NQR line leaves out the hyperfine field of that order, which would split it.", "Where the asymmetry is near 1, Vzz's sign and axis say little.", "The remaining notes are on the crystal's structure and ground state.", "The crystal lies 17 meV per atom above another structure of this formula, one built by analogy with a form of SmCo₄B₄, in space group P4_2/n.", "The magnetic order is undecided, since the lowest states are too close to rank with confidence.", "In its magnetic order, a distortion strains the crystal by up to 0.5% and shifts atoms by up to 0.04 Å, which is averaged out in the structure that is given."]}, "run_times": {"this_property": ["r²SCAN single point with electric field gradients, 2 runs (36 atoms, spin-polarised): 56 s (144 k-points) and 97 s (288 k-points) on 16 vCPUs (AMD EPYC).", "r²SCAN single point (36 atoms, 256 k-points, spin-polarised): 2.3 min on 16 vCPUs (AMD EPYC).", "Together these used 78 vCPU-minutes."]}}